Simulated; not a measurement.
{"formula": "KLi2AcCl6", "space_group": "R3", "property": "electric field gradients and quadrupole couplings", "method": {"name": "r²SCAN+rVV10", "program": "dft", "known_error": "In our tests on 74 crystals, 83 quadrupole couplings of various elements lay typically 10% from the measured ones, and within 25% four times in five, though small ones can be far off."}, "notes": ["The gradients are for atoms at rest. Vzz is the tensor's principal value of largest size. A coupling is the size of eQVzz/h, for the isotope's tabulated quadrupole moment Q (Stone, IAEA, INDC(NDS)-0833, 2021). A site's number counts its element's sites in the structure's order.", "We haven't compared a gradient at Ac with measurement, so the known error doesn't cover it.", "The values leave out spin–orbit coupling.", "The remaining notes are on the crystal's structure and ground state.", "The gap of a halide in r²SCAN+rVV10 is typically 25 to 35% too narrow, by our tests."], "caution": "Some of these results are doubtful; see the notes after them.", "values": {"sites": {"K": {"Vzz_1e21_V_per_m2": 1.46, "asymmetry": 0.0, "isotope": "39K", "quadrupole_coupling_size_MHz": 2.12, "highest_NQR_line_MHz": 1.06}, "Li1": {"Vzz_1e21_V_per_m2": 0.017, "asymmetry": 0.0, "isotope": "7Li", "quadrupole_coupling_size_MHz": 0.017, "highest_NQR_line_MHz": 0.008}, "Li2": {"Vzz_1e21_V_per_m2": 0.024, "asymmetry": 0.0, "isotope": "7Li", "quadrupole_coupling_size_MHz": 0.023, "highest_NQR_line_MHz": 0.012}, "Ac": {"Vzz_1e21_V_per_m2": 20.2, "asymmetry": 0.0}, "Cl1": {"Vzz_1e21_V_per_m2": -2.91, "asymmetry": 0.87, "Vzz_axis": "at 68° to its shortest bond (to Li)", "isotope": "35Cl", "quadrupole_coupling_size_MHz": 5.75, "highest_NQR_line_MHz": 3.21}, "Cl2": {"Vzz_1e21_V_per_m2": 4.13, "asymmetry": 0.8, "Vzz_axis": "at 74° to its shortest bond (to Li)", "isotope": "35Cl", "quadrupole_coupling_size_MHz": 8.17, "highest_NQR_line_MHz": 4.49}}}, "structure": {"cell": {"a": 6.959, "c": 16.819}, "sites": [["K", "3a", 0, 0, 0], ["Li", "3a", 0, 0, 0.2399], ["Li", "3a", 0, 0, 0.7428], ["Ac", "3a", 0, 0, 0.5215], ["Cl", "9b", -0.0002, 0.5914, 0.4867], ["Cl", "9b", 0.1018, 0.341, 0.3177]], "relaxed_in": "r²SCAN+rVV10", "starting_structure": "a calculated one from the Alexandria database"}, "ground_state": {"method": "r²SCAN+rVV10", "program": "dft", "energy_above_hull_meV_per_atom": 80, "magnetic_order": "none"}, "notes_on_the_results": {"notes": ["By Löwdin's projections, Cl1's p orbital along the axis of Vzz holds 1.89 electrons, and the two across it 1.84 each on average; Cl2's p orbital along the axis of Vzz holds 1.81 electrons, and the two across it 1.90 each on average. These counts move charge from anions to cations, so they compare only between sites with like neighbours, and to about 0.03 electron. In our tests an imbalance of under 0.2 electron followed the gradient poorly.", "Where the asymmetry is near 1, Vzz's sign and axis say little."]}, "run_times": {"this_property": ["r²SCAN+rVV10 single point with electric field gradients (10 atoms, 162 k-points): 23 s on 4 vCPUs (AMD EPYC).", "r²SCAN+rVV10 single point (10 atoms, 162 k-points): 27 s on 4 vCPUs (AMD EPYC).", "Together these used 3.3 vCPU-minutes."]}}